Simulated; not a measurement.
{"formula": "PrMn4Al8", "space_group": "I4/mmm", "property": "magnetic ground state among collinear orders", "method": {"name": "r²SCAN", "program": "our DFT code", "known_error": "On metals of V to Ni other than oxides and halides in our tests, it told rightly whether a magnet has a net moment or is an antiferromagnet in 82 of 96, made strong magnets' net moments 14% too large on average, and gave moments to 13 of 22 that have no magnetic order. Its competing phases and elements may have used one too. Put on one zero, their energies agreed within 0.13 meV per atom in nine of ten, but about one magnetic run in fifty ended in another state."}, "notes": ["The moments are spins alone, and a site's is that within a sphere whose radius is about 0.4 of its atom's shortest bond.", "Pr is calculated as trivalent, with its 4f electrons held in the core, so their moment and levels are left out. Its PAW file is pslibrary's, regenerated with an added f projector that was set by agreement with VASP.", "r²SCAN can give a metal moments that are too large, or that the real one lacks, and can choose the wrong order."], "caution": "Some of these results are doubtful; see the notes after them.", "values": {"magnetic_order_without_4f_moments": "antiferromagnetic", "kind_of_order_is_decided_in_this_method": true, "net_moment_without_4f_moments_μB_per_formula_unit": 0.0, "site_moments_without_4f_moments_μB": {"Mn": [2.89, -2.89]}, "list_of_orders": [{"order": "parallel spins", "energy_meV_per_magnetic_atom": 0}, {"order": "spins opposed in half of the Mn–Mn pairs at 2.62 Å and half at 4.47 Å", "energy_meV_per_magnetic_atom": 9.9}, {"order": "the ground state's order (spins opposed in all of the Mn–Mn pairs at 2.62 Å and all at 4.47 Å)", "energy_meV_per_magnetic_atom": 12.1}, {"order": "spins opposed in none of the Mn–Mn pairs at 2.62 Å and 1/4 at 4.47 Å", "energy_meV_per_magnetic_atom": 33}]}, "structure": {"cell": {"a": 8.999, "c": 5.128}, "sites": [["Pr", "2a", 0, 0, 0], ["Mn", "8f", 0.25, 0.25, 0.25], ["Al", "8i", 0.345, 0, 0], ["Al", "8j", 0.2753, 0.5, 0]], "relaxed_in": "r²SCAN", "starting_structure": "a calculated one from the Materials Project"}, "ground_state": {"method": "r²SCAN", "program": "our DFT code", "energy_above_hull_meV_per_atom": 14}, "notes_on_the_results": {"notes": ["By their coarse meshes of k-points, the list's energies can be several meV off.", "Spins are opposed in all of the Mn–Mn pairs at 2.56 Å. The spins form alternating (111) layers, 2.0 Å apart.", "This is the lowest state found from 11 collinear starts. The list's distances and energies, per Mn, are from rougher runs with fewer k-points, on the structure relaxed from parallel spins. With the two compared states relaxed and with the full k-points, this state lies 4.7 meV per Mn below parallel spins. The list leaves out further states, from +45 up.", "By our own fit to the orders' energies, the couplings compete. So a non-collinear order, which this search leaves out, may be lower.", "This order ends lower than in the list, after a relaxation that strains the crystal by up to 2.0% and shifts atoms by up to 0.04 Å."]}}